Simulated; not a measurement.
{"formula": "Mn2RhPt", "space_group": "I4/mmm", "property": "altermagnetism and spin splitting", "method": {"name": "r²SCAN", "program": "dft", "known_error": "Its classing of a given order agreed with a second analysis for all 137 antiferromagnets in our tests, so it is as sure as the calculated order and structure."}, "notes": ["In the calculated order, spins are opposed in all of the Mn–Mn pairs at 2.80 Å and in none at 3.63 Å. The real crystal's pattern can be another.", "The values leave out spin–orbit coupling.", "The remaining notes are on the crystal's structure and ground state.", "r²SCAN can give a metal moments that are too large, or that the real one lacks, and can choose the wrong order.", "r²SCAN's large moments on Mn made several metals' volumes over 5% too large in our tests."], "caution": "The crystal's structure or ground state is in some doubt; see the notes after the results.", "values": {"is_altermagnet": false, "largest_spin_moment_within_a_sphere_μB": 3.91}, "structure": {"cell": {"a": 3.955, "c": 7.262}, "sites": [["Mn", "4d", 0, 0.5, 0.25], ["Rh", "2a", 0, 0, 0], ["Pt", "2b", 0, 0, 0.5]], "relaxed_in": "r²SCAN", "starting_structure": "a calculated one from the Open Quantum Materials Database"}, "ground_state": {"method": "r²SCAN", "program": "dft", "energy_above_hull_meV_per_atom": 2, "magnetic_order": "antiferromagnetic"}, "notes_on_the_results": {"notes": ["It isn't an altermagnet, since a translation takes one spin's atoms to the other's, which makes the two spins' bands the same at every k-point. None of the orders that were searched is one.", "The remaining notes are on the crystal's structure and ground state.", "The crystal's relaxation began in space group Fm-3m with 4 atoms in the primitive cell, and didn't keep that symmetry.", "Against the structure on which the magnetic orders were first compared, the lowest one's relaxation strains the crystal by up to 16.9%."]}}